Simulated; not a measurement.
{"formula": "Ba2Mn2As2O", "space_group": "C2/m", "property": "electronic permittivity and Born charges", "method": {"name": "HSE06 perturbation theory, with the ions held, on the structure from r²SCAN, in its magnetic order", "program": "dft", "known_error": "In our tests of HSE06 on 15 magnetic insulators, beside four in which it gave no value or didn't finish, the electronic permittivity was typically 6% from the measured one, and no crystal's mean error was much over 10%, except in two compounds of Eu, whose values were 20 and 51% too high."}, "notes": ["The indices and the reflectance, at normal incidence, hold well below the gap and above the vibrations, and the polarisability is by Clausius and Mossotti's relation. A single permittivity is a mean over directions, and the single index and the reflectance follow from the mean electronic permittivity. The principal indices are listed lowest first, and the birefringence is their spread.", "Tensors have x along a and y in the plane of a and b, and a Born tensor is that of the atom at its site's listed position, with a row for each direction of the field.", "The structure's stability wasn't tested in HSE06.", "The remaining notes are on the crystal's structure and ground state.", "r²SCAN can choose the wrong magnetic order, or give one to a crystal that really has none."], "caution": "Some of these results are doubtful; see the notes after them.", "structure": {"cell": {"a": 12.038, "b": 4.199, "c": 7.53, "beta": 121.79}, "sites": [["Ba", "4i", 0.4509, 0, 0.7035], ["Mn", "4i", 0.1865, 0, 0.0677], ["As", "4i", 0.1895, 0, 0.7304], ["O", "2a", 0, 0, 0]], "relaxed_in": "r²SCAN", "starting_structure": "a calculated one from the Materials Project"}, "values": {"electronic_permittivity": 7.77, "refractive_index": 2.79, "principal_refractive_indices": [2.708, 2.807, 2.844], "birefringence": 0.136, "reflectance_below_the_gap": 0.223, "electronic_polarisability_Å3_per_formula_unit": 26.8, "electronic_permittivity_tensor": [[7.34, 0, 0.01], [0, 8.09, 0], [0.01, 0, 7.88]], "born_charges_e": [{"site": "Ba", "mean": 2.79, "tensor": [[2.97, 0, 0], [0, 2.57, 0], [-0.02, 0, 2.84]]}, {"site": "Mn", "mean": 1.4, "tensor": [[1.56, 0, 0.03], [0, 1.59, 0], [-0.14, 0, 1.03]]}, {"site": "As", "mean": -2.69, "tensor": [[-2.28, 0, 0.12], [0, -2.99, 0], [0.21, 0, -2.8]]}, {"site": "O", "mean": -3.0, "tensor": [[-4.5, 0, -0.31], [0, -2.36, 0], [-0.12, 0, -2.14]]}]}, "ground_state": {"method": "r²SCAN", "program": "dft", "energy_above_hull_meV_per_atom": 0, "magnetic_order": "antiferromagnetic"}, "notes_on_the_results": {"notes": ["Where the gap without exact exchange is narrow or closed, as it is here, HSE06's electronic permittivity can be far off.", "The remaining notes are on the crystal's structure and ground state.", "Without a U, the gap in r²SCAN of a compound with moments on an open d shell can be several times too narrow."]}, "run_times": {"this_property": ["HSE06 single point (7 atoms, 60 k-points, spin-polarised): 36 s on 16 vCPUs (AMD EPYC).", "HSE06 DFPT permittivity and Born charges with their ground state, 2 runs (7 atoms, spin-polarised): 17 min (60 k-points) and 67 min (225 k-points) on 32 vCPUs (AMD EPYC).", "PBEsol+U single point, 2 runs (7 atoms, spin-polarised): 10 s (60 k-points) and 22 s (240 k-points) on 4 vCPUs (AMD EPYC).", "PBEsol+U single point with band energies (7 atoms, 240 k-points, bands at 110 k-points, spin-polarised): 17 s on 16 vCPUs (AMD EPYC).", "PBEsol+U single point with band energies (7 atoms, 240 k-points, bands at 5 k-points, spin-polarised): 19 s on 4 vCPUs (AMD EPYC).", "Together these used 45 vCPU-hours."]}}